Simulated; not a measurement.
{"fragment": "O3", "formula": "O3", "covered_by": "hfac*, 3 in the cell, or 1.6 a nm²", "abbreviations": {"hfac": "hexafluoroacetylacetonate, C5HO2F6"}, "face": "Ir(211)", "about": "Part of a network of reactions for the thermal atomic layer deposition of Ir on itself. The slab was cut from the crystal at rev-vdW-DF2's lattice (a = 3.859 Å), and is 8.5 Å thick, with its lowest 50% of atoms held. It has (111) terraces three atoms wide, between (100) steps. In rev-vdW-DF2's tests of this slab with Cl, CO and an adatom, a finer k-mesh than the energies' moved an energy of adsorption by up to 0.008 eV (0.4%), a wider cell (where the site was the same) by 0.009 eV (0.5%), and more held layers by 0.02 eV (1.2%), where the percentages are of those energies' mean size.", "method": "Plane-wave PAW DFT in our DFT code. rev-vdW-DF2 made the structures and vibrations, from starts that learned potentials proposed, and r²SCAN+rVV10, optB88-vdW and RPBE are single points on those structures. optB88-vdW is close kin to rev-vdW-DF2, so their agreement shows little. RPBE has no dispersion, so it binds large fragments too weakly, to the slab and to each other. A star marks what is adsorbed. Energies are electronic, with no zero-point energy unless they say so. PET-MAD ran with D3 dispersion. The slab is Ir120, with its lowest 60 atoms held, in a cell of 1.82 nm² by 27.5 Å, with a dipole correction. Its k-mesh is 2×2 shifted for structures and 2×2 shifted for energies, which are extrapolated from a Gaussian smearing of 0.2 eV. Each energy had a search for lower electronic states. rev-vdW-DF2's also tested for a magnet, and the other methods have spin only where it found one. In a bond or a structure the slab's atoms are marked (s) and the layer's (l), and z is from the slab's highest atom under the layer alone. Atoms count as bonded within 1.22 times the sum of their covalent radii plus 0.1 Å, and hollows of different stacking aren't told apart. Wavenumbers are with the slab held still, so by the reduced mass the stretch of a bond to one of its atoms is too low, by up to about half where that atom is much the lighter. The layer is held still too, so the stretch of a heavy atom's bond to one of its light atoms can be several times too low. The layer's copies are spectators, and whatever the equation names is added to them. Every structure has that same count, which stay whole on the slab but are arranged anew, and its energy is taken against the layer alone, as its own search arranged it, which needn't be the lowest way. What is added can squeeze the spectators into the rest of a small cell, which can cost more than on a wide face at this coverage. Only a metal atom that is added, bare or in a complex, may bond to spectators, and not if one of its ligands is their like. Any other bond to one counts as another species, and so as another step. Whether such a layer would form, or last at a process's temperature, isn't tested here.", "the_layer_alone_in_rev-vdW-DF2": {"copies_by_their_bonds": {"C to 1 Ir (×2); O to 1 Ir (×2)": 2, "C to 1 Ir (×2); O to 1 Ir": 1}}, "known_errors": ["Against 9 binding energies of H, O and small molecules on Ru, Rh and Ir, derived from measurements, the mean absolute error was 0.33 eV (29% of the mean size) in rev-vdW-DF2, 0.49 (43%) in r²SCAN+rVV10, 0.33 (29%) in optB88-vdW and 0.29 (25%) in RPBE. In rev-vdW-DF2, all of them were too strong. RPBE's error is mostly that of NH₃ and two alkanes, which it binds too weakly or not at all. In rev-vdW-DF2, 7 differences between them of over 0.2 eV (0.61 on average) were 25% off, and 100% had the right sign. So rev-vdW-DF2 missed our pass mark (0.2 eV and 25%, with differences under 50% off and 85% right in sign). Trends between faces are barely tested. No measured case had a halogen, a precursor or a large ligand, or was on Mo or a compound.", "That check is of clean faces. Among spectators only two values were checked, water's binding among O on Ru and CO's barrier to burning among O on Rh (with 0.44 of a layer, against the measured 0.5), and the mean absolute error was 0.18 eV (20% of the mean size) in rev-vdW-DF2, 0.33 (37%) in r²SCAN+rVV10, 0.18 (21%) in optB88-vdW and 0.27 (30%) in RPBE. These are too few for a pass.", "A lower arrangement may exist. A fragment that is no step's reactant has seldom had such a start.", "Of 161 random states and tops on covered faces, a search twice as long from another seed found one lower by over 0.1 eV for 29 (18%), by 1.12 eV at most, and only a higher one for 25. It found one for 1 of the 2 that had none.", "In 14 random cases with no spin in the narrower cells, VASP's r²SCAN+rVV10 gave the saddles' heights over their two ends within 0.008 eV of this program's on average (1.0% of their mean size), and 0.04 eV at worst."], "search": "The learned potential PET-MAD relaxed 56 starts, and then 32 changes to the lowest. The starts brought the free molecule down onto the layer or into a hole in it, or took its poses from the clean face, so a lower form may lie behind a barrier. Some were set aside, as it broke up (27 starts); a spectator broke up (2 starts). Another learned potential relaxed the lowest again. DFT relaxed 5 of the proposed structures.", "reaction": "O3(g) → O3*", "its_energy_eV": {"covered": {"rev-vdW-DF2": -0.22, "r²SCAN+rVV10": -0.27, "optB88-vdW": -0.3, "RPBE": 0.09, "range": "0.39 eV, 177% of their mean size (0.08 eV without RPBE)", "signs": "differ, but only by RPBE's"}}, "entrance": "PET-MAD pressed the molecule through the layer onto the slab and lifted it off in several ways, and DFT relaxed only the highest point of the lowest one or two, with the height of its centre held and springs that keep its bonds from stretching far, which can raise it. A point whose layer then moved by over 0.8 Å is passed over, so the easiest way in may be lower. It lay 6.6 Å from the slab, and at -0.07 eV against the free molecule in rev-vdW-DF2. So no clear barrier over the gas was seen, but the potential may hide one further in. The layer moved by up to 0.5 Å in that relaxation, so a point further in may lie higher.", "in_rev-vdW-DF2": {"bonded": "it lies clear of the slab", "bonded_on_the_clean_face": "O to 1 Ir (×2)", "bonds_to_the_slab_Å": "none, and the nearest contact is 5.11 Å", "own_bonds_Å": {"O1–O2": 1.29, "O2–O3": 1.28}, "bader_charge_e": -0.12, "bader_charges_e": {"O1": -0.17, "O2": 0.2, "O3": -0.15}, "work_function_eV": {"the_layer_alone": 5.92, "with_it": 6.07}, "wavenumbers_cm-1": "33 47 54 74 85 141 696 1015 1109", "to_the_nearest_spectators_Å": ["O1–C(l) 2.97", "O3–F(l) 2.99", "O3–F(l) 5.56"], "structure_Å": "O1 0.00 0.00 4.75; O2 -0.54 0.58 5.76; O3 -1.30 1.58 5.54; C(l) 0.59 1.27 2.13; F(l) -2.85 3.96 4.59; F(l) 1.95 5.84 4.02"}, "notes": ["Some of the clean face's values are from a cell of another width.", "O3* is bound differently on the clean face (O to 1 Ir (×2)), so the two faces' values are of unlike states."], "doubts": ["Some of these results are doubtful; see the notes after them."], "notes_on_the_results": {"doubts": ["In rev-vdW-DF2 4 of 5 starts of O3* didn't stay as they were. The lowest of those became O2* + O*, 3.88 eV below the given state, which may be short-lived.", "On PET-MAD 28 of 56 starts of O3* broke up, so it may split where it reaches the slab, as most of those starts put it in a ready hole in the layer. Its state is only the lowest that stayed whole.", "O3* on the clean face has an imaginary mode, of 275i cm⁻¹, so a lower structure may lie near.", "In rev-vdW-DF2 4 of 5 starts of O3* on the clean face didn't stay as they were. The lowest of those became O2* + O*, 1.35 eV below the given state, which may be short-lived.", "On PET-MAD 105 of 112 starts of O3* on the clean face broke up, so it may split as it lands. Its state is only the lowest that stayed whole."]}, "run_times": ["a search for a fragment's layers with the learned potential PET-MAD (218 atoms): 7,757 s on 16 vCPUs (AMD EPYC).", "anneals by molecular dynamics, and relaxations with a learned potential, and not DFT (162 atoms): 133 s on one shared H100.", "relaxations with a learned potential, and not DFT, 2 runs (162 to 165 atoms): 2 s each on one shared H100.", "rev-vdW-DF2 relaxation of a slab in our DFT code, 9 runs (162 to 165 atoms): 438 to 5,908 s each on 16 vCPUs (AMD EPYC, Intel Xeon).", "rev-vdW-DF2 single point on a slab in our DFT code, with a search for lower electronic states, 6 runs (162 to 165 atoms): 148 to 1,115 s each on 16 vCPUs (AMD EPYC, Intel Xeon).", "a search for a fragment's poses with the learned potential PET-MAD (123 atoms): 1,400 s on 16 vCPUs (Intel Xeon).", "a search for a fragment's poses among spectators with the learned potential PET-MAD (165 atoms): 1,993 s on 16 vCPUs (AMD EPYC).", "r²SCAN+rVV10 single point on a slab in our DFT code, with a search for lower electronic states, 4 runs (162 to 165 atoms): 319 to 494 s each on 16 vCPUs (AMD EPYC).", "optB88-vdW single point on a slab in our DFT code, with a search for lower electronic states, 4 runs (162 to 165 atoms): 113 to 254 s each on 16 vCPUs (AMD EPYC, Intel Xeon).", "RPBE single point on a slab in our DFT code, with a search for lower electronic states, 4 runs (162 to 165 atoms): 99 to 362 s each on 16 vCPUs (AMD EPYC, Intel Xeon).", "rev-vdW-DF2 relaxation with a molecule's height held in our DFT code, with the learned potential PET-MAD choosing the steps, 2 runs (165 atoms): 330 to 397 s each on 16 vCPUs (AMD EPYC).", "rev-vdW-DF2 force constants of an adsorbate by finite differences in our DFT code (165 atoms): 963 s on 16 vCPUs (AMD EPYC)."]}